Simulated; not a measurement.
{"formula": "CaEuU2O8", "space_group": "R-3m", "property": "band gap", "method": {"name": "HSE06, without phonons or spin–orbit coupling", "program": "dft", "known_error": "In our tests HSE06 and r²SCAN disagreed on which magnets are half-metals, as on Co₂MnSi and Co₂FeSi, and we have no test of one spin's gap against measurement."}, "notes": ["HSE06 exaggerates a metal's splitting of the spins, and can make a half-metal of one that really has no such gap, or no moments.", "The calculation keeps the crystal's symmetry, so it could miss a gap that needs orbitals or charges to order, or atoms to pair.", "The remaining notes are on the crystal's structure and ground state.", "r²SCAN puts Eu's filled 4f levels too high, which narrows the gap of a compound of divalent Eu or closes it, and its volume can be 5% too small. It also binds trivalent Eu too weakly, by about 0.6 eV for each Eu atom beyond its usual error, in our test against measurement.", "Without a U, r²SCAN can turn an insulating oxide or halide with moments into a metal.", "r²SCAN can choose the wrong magnetic order in a metal."], "caution": "The crystal's structure or ground state is in some doubt; see the notes after the results.", "structure": {"cell": {"a": 3.881, "c": 35.838}, "sites": [["Ca", "3a", 0, 0, 0], ["Eu", "3b", 0, 0, 0.5], ["U", "6c", 0, 0, 0.2513], ["O", "6c", 0, 0, 0.0677], ["O", "6c", 0, 0, 0.1938], ["O", "6c", 0, 0, 0.3063], ["O", "6c", 0, 0, 0.4319]], "relaxed_in": "r²SCAN", "starting_structure": "a calculated one, made by putting other elements into a structure from the Materials Project or the Crystallography Open Database and relaxing it with the learned potential PET-OMat"}, "values": {"band_gap_eV": 0.0, "gap_of_one_spin_eV": 4.46}, "ground_state": {"method": "r²SCAN", "program": "dft", "energy_above_hull_meV_per_atom": 8, "band_gap_eV": 0.0, "band_gap_with_spin_orbit_eV": 0.0, "magnetic_order": "ferromagnetic", "kind_of_order_is_decided_in_this_method": false}, "notes_on_the_results": {"notes": ["It is a half-metal in HSE06: the minority spin has a gap of 4.46 eV, with the Fermi level about 2.8 eV above the gap's lower edge.", "In r²SCAN it is a half-metal too.", "The remaining notes are on the crystal's structure and ground state.", "Its Eu has a moment of about 6 μB, which marks it as trivalent, or nearly so. The real trivalent ion has no moment in its ground state, since its orbital moment, which is left out here, cancels its spin. r²SCAN also puts its one empty majority-spin 4f level at or just above the Fermi level, which closes any real gap or makes it far too narrow.", "The magnetic order is undecided, since the lowest states are too close to rank with confidence.", "A distortion to a lower symmetry strains the crystal by up to 0.6% and shifts atoms by up to 0.01 Å, which is averaged out in the structure that is given.", "The ground state's Fermi level lies about 0.2 eV above a gap of about 0.4 eV, with 1 electron between them for every 12 atoms."]}, "run_times": {"this_property": ["HSE06 single point with band energies, 2 runs (12 atoms, 98 k-points, bands at 9 k-points, spin-polarised): 5.4 to 15 min each on 16 vCPUs (Intel Xeon).", "PBEsol+U single point, 3 runs (12 atoms, 16 k-points, spin-polarised): 27 s to 1.7 min each on 4 vCPUs (Intel Xeon), summing to 2.6 min.", "PBEsol+U search for the lowest filling of the orbitals (12 atoms, 16 k-points, spin-polarised, light settings): 2.4 min on 4 vCPUs (Intel Xeon).", "Together these used 5.9 vCPU-hours."]}}